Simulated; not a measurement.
{"formula": "K3LiMo2O8", "space_group": "P-3m1", "property": "band gap", "method": {"name": "HSE06, without phonons or spin–orbit coupling, but for the values that name the coupling", "program": "dft"}, "notes": ["HSE06's band edges were sought on its k-mesh, at points where the ground state's bands lie at or near their edges, and where its own levels pointed to a narrower gap. So a place that symmetry doesn't fix is usually taken from those bands, and is only rough.", "Coordinates of k are in the reciprocal axes of the conventional cell."], "values": {"band_gap_eV": 5.95, "gap_type": "indirect", "valence_top_at": "Γ", "conduction_bottom_at": "near k = (0.39, 0, 0.28)", "least_direct_gap_eV": 6.01, "least_direct_gap_at": "near k = (0.4, 0, 0.17)", "band_gap_with_spin_orbit_eV": 5.94}, "structure": {"cell": {"a": 5.85, "c": 7.508}, "sites": [["K", "1a", 0, 0, 0], ["K", "2d", "1/3", "2/3", 0.3473], ["Li", "1b", 0, 0, 0.5], ["Mo", "2d", "1/3", "2/3", 0.7754], ["O", "2d", "1/3", "2/3", 0.0095], ["O", "6i", 0.1708, 0.8292, 0.6877]], "relaxed_in": "r²SCAN", "starting_structure": "a calculated one from the Alexandria database"}, "ground_state": {"method": "r²SCAN", "program": "dft", "energy_above_hull_meV_per_atom": 26, "band_gap_eV": 4.87, "magnetic_order": "none"}, "notes_on_the_results": {"notes": ["The gap with spin–orbit coupling is HSE06's, less the 0.01 eV that the coupling takes from the gap in r²SCAN on this structure."], "on_the_method": {"known_error": "In our tests on 35 oxides of early transition metals to which it gave over 4 eV, HSE06's gap was always wider than the measured one, mostly an edge of absorption, by 1.0 eV on average."}}, "run_times": {"this_property": ["HSE06 single point with band energies (14 atoms, 36 k-points, bands at 5 k-points): 9 s on 16 vCPUs (AMD EPYC).", "r²SCAN+SOC single point with band energies (14 atoms, 48 k-points, with a search for the band edges over many further k-points): 10 s on 16 vCPUs (Intel Xeon).", "Together these used 5.1 vCPU-minutes.", "Of these, the runs added for a study of the band edges with spin–orbit coupling (methods run: r²SCAN+SOC) used 2.7 vCPU-minutes.", "A calculation may also rest on runs that weren't added for it."]}}